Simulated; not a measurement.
{"formula": "Mo3Te2Se2S2", "space_group": "P3m1", "property": "lattice thermal conductivity", "of": {"temperature_K": 300}, "method": {"name": "harmonic phonons by finite displacements in r²SCAN+rVV10", "program": "Our DFT code for the forces and phonopy 4.13 for the interpolation, with our own scripts for the force constants and sums", "known_error": "In our tests of r²SCAN, 11 of 136 crystals with a measured structure had an imaginary mode, and in 7 crystals whose lowest mode was at 20i to 73i cm⁻¹, VASP's lay within 9 cm⁻¹ of it."}, "notes": ["The electrons are smeared by 0.15 eV, which weakens any anomaly that comes from the Fermi surface.", "In a metal an imaginary mode can depend on the functional: in our test on a compound without moments, one of about 70i cm⁻¹ in r²SCAN was a real 75 in PBEsol.", "The k-points can move a metal's low modes far: in our tests a denser mesh raised one by half in one metal, and made a large imaginary one real in another.", "The values leave out spin–orbit coupling."], "caution": "The crystal's structure or ground state is in some doubt; see the notes after the results.", "values": {"conductivity_W_per_m_K": null}, "structure": {"cell": {"a": 3.329, "c": 20.526}, "sites": [["Mo", "1a", 0, 0, 0], ["Mo", "1a", 0, 0, 0.3675], ["Mo", "1b", "1/3", "2/3", 0.6747], ["Te", "1b", "1/3", "2/3", 0.0916], ["Te", "1b", "1/3", "2/3", 0.9083], ["Se", "1b", "1/3", "2/3", 0.2872], ["Se", "1b", "1/3", "2/3", 0.4479], ["S", "1a", 0, 0, 0.6012], ["S", "1a", 0, 0, 0.7482]], "relaxed_in": "r²SCAN+rVV10", "starting_structure": "a calculated one from the Alexandria database"}, "ground_state": {"method": "r²SCAN+rVV10", "program": "our DFT code", "energy_above_hull_meV_per_atom": 67, "magnetic_order": "none"}, "notes_on_the_results": {"notes": ["No conductivity was calculated, since the Boltzmann equation needs every phonon to be real.", "There are imaginary modes at 1 of the 4 wavevectors that were calculated. The lowest calculated mode is 9i cm⁻¹ at A. It has 37% of its kinetic energy on Mo, 31% on Te and 26% on Se, and moves the atoms mostly perpendicular to c. So the crystal, as calculated, would probably distort at 0 K, unless zero-point motion prevents it. Heat can make such a structure stable, which harmonic phonons can't show.", "The remaining notes are on the crystal's structure and ground state.", "The ground state's bands, in r²SCAN+rVV10, touch or overlap only slightly, and that functional can close a real gap."]}, "run_times": {"this_property": ["Our DFT code, r²SCAN+rVV10 single point, 74 runs: from 25 s (9 atoms, 1,800 k-points) to 2.7 min (18 atoms, 900 k-points) on 16 vCPUs, summing to 95 min.", "phonopy, phonon spectrum and thermal properties from given force constants (9 atoms): 2 s on 4 vCPUs (AMD EPYC).", "phonopy, phonon density of states from given force constants (9 atoms): 1 s on 4 vCPUs (AMD EPYC).", "Together these used 25 vCPU-hours."]}}